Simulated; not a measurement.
{"formula": "HfN", "space_group": "P6_3/mmc", "property": "orbital make-up of the electronic states", "method": {"name": "r²SCAN, with Löwdin's projections of the states", "program": "our DFT code", "known_error": "In our tests on 61 crystals, our DFT code and VASP agreed within 0.05 eV on a centre and 1 point on a share nine times in ten, but another choice of orbitals often changes a share by 10 to 60% of itself, and typically moves a centre by 0.1 eV, or by 0.3 for an early metal's d and 0.7 for a metal's p."}, "notes": ["Our DFT code projects the states on free atoms' orbitals, made orthogonal by Löwdin's method, and our own script averages over energy, so counts and shares are approximate.", "A shell's centre is the mean energy of the middle 80% of its filled states, over all its element's atoms, and its marks are the means around their 10% and 90% points. Its count includes its share of the bonds, so a formally empty shell has one too.", "What a shell has below the lowest energy that is counted, as in the 2s bands of N, O and F, is left out, so its count can be short.", "Energies are from the Fermi level, and states are counted down to −12 eV. A shell may have gaps between its marks, so its centre is a mean and needn't be a level. Weight in a distant band can pull a mark far out, and the centre too.", "Densities of states are of both spins, and are converged to about 5%, except beside narrow peaks and in dips. Those at the Fermi level are averaged over about 0.1 eV, so beside a steep edge they take in its tail.", "The rest of the states lies in shells that aren't named, such as most elements' outer s, or in no orbital, as between the atoms. Most metals' empty p shells aren't projected on, so their neighbours' counts and shares take in part of that weight.", "These states are calculated without spin–orbit coupling, which would split Hf 5d."], "structure": {"cell": {"a": 3.17, "c": 10.685}, "sites": [["Hf", "2a", 0, 0, 0], ["Hf", "2c", "1/3", "2/3", 0.25], ["N", "4f", "1/3", "2/3", 0.6179]], "relaxed_in": "r²SCAN", "starting_structure": "a calculated one from the Open Quantum Materials Database"}, "values": {"filled_shells": {"Hf 5d": {"electrons_per_atom": 2.4, "centre_eV": -4.56, "lower_mark_eV": -7.5, "upper_mark_eV": -0.8}, "N 2p": {"electrons_per_atom": 4.1, "centre_eV": -5.7, "lower_mark_eV": -7.5, "upper_mark_eV": -3.9}}, "states_at_the_fermi_level_per_eV_per_atom": 0.1, "mean_states_per_eV_per_atom_in_ranges_from_the_fermi_level": {"−1.5 to 0 eV": 0.23, "−0.3 to 0 eV": 0.15, "0 to 0.3 eV": 0.079, "0 to 1.5 eV": 0.28}, "shares_at_the_fermi_level_percent": {"Hf 5d": 76, "N 2p": 17, "the rest": 6}, "states_at_the_fermi_level_per_eV_per_atom_of_its_element": {"Hf 5d": 0.15, "N 2p": 0.035}}, "ground_state": {"method": "r²SCAN", "program": "our DFT code", "energy_above_hull_meV_per_atom": 0, "magnetic_order": "none"}, "notes_on_the_results": {"notes": ["Within 1.5 eV of the Fermi level the density of states, per eV and atom and averaged over about 0.1 eV, is highest (0.45) at +1.10 eV. Within 1.5 eV of the Fermi level it is lowest (0.079) at +0.15 eV."]}, "run_times": {"this_property": ["Our DFT code, r²SCAN single point with density of states (8 atoms, 676 k-points, 3,456-point k-mesh for the density of states): 27 s on 4 vCPUs (AMD EPYC)."]}}